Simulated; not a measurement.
{"formula": "CaF2", "space_group": "Pnma", "property": "surface energy and band edges", "of": {"face": "(1 0 0)", "termination": "F, with F at 0.72 Å and 2 Ca at 1.36 Å beneath it as cut"}, "method": {"name": "r²SCAN on a slab, with HSE06 for the band edges that are marked so", "program": "dft", "known_error": "In our tests on ten faces, ionisation energies were on average 0.4 eV off in HSE06 and 0.8 in r²SCAN, and up to 1.1 and 1.7 too low (MgO), and seven faces' affinities 0.3 and 0.4 eV off on average, and up to 0.9 and 1.2; the surface energy is untested."}, "notes": ["The band edges are the crystal's own, and leave out the face's states in the gap.", "The cut breaks 24.2 Ca–F (2.34 to 2.43 Å) bonds per nm², for the two new faces together.", "The slab is bare and stoichiometric. A learned potential (PET-OMat) chose its cut and starting positions, from which r²SCAN relaxed it, with its middle held. A reconstruction may have been missed.", "The remaining notes are on the crystal's structure and ground state.", "A real form can lie above another if it is made at high pressure or temperature. DFT can also misrank two forms, as r²SCAN puts rutile above anatase, and hcp Co above bcc.", "The gap of a halide in r²SCAN is typically 25 to 35% too narrow, by our tests."], "caution": "Some of these results are doubtful; see the notes after them.", "structure": {"cell": {"a": 5.927, "b": 3.563, "c": 6.972}, "sites": [["Ca", "4c", 0.2492, 0.25, 0.111], ["F", "4c", 0.3573, 0.25, 0.426], ["F", "4c", 0.479, 0.25, 0.8355]], "relaxed_in": "r²SCAN", "starting_structure": "a calculated one from the Materials Project", "slab": {"atoms": 36, "thickness_A": 17.8, "surface_cell": {"a": 3.56, "b": 6.97, "gamma": 90.0}}}, "values": {"surface_energy_J_per_m2": 0.74, "ionisation_energy_eV": 8.75, "electron_affinity_eV": 0.03, "ionisation_energy_hse06_eV": 9.8, "electron_affinity_hse06_eV": -0.22, "gap_at_face_eV": 7.16, "filled_surface_states_above_valence_top_eV": 0.37, "empty_surface_states_below_conduction_bottom_eV": 1.19, "tensile_surface_stress_averaged_over_directions_N_per_m": 1.8, "outer_atoms_move_out_from_slab_middle_A": {"F": -0.33}}, "measured": ["Measured on CaF2 (Fm-3m): ionisation energy 11.96 eV (printed as work function, Fermi energy plus half the gap).", "Measured on CaF2 (Fm-3m): ionisation energy 11.96 eV (printed as work function, counted from valence band top).", "Measured on CaF2 (fluorite, Fm-3m): surface energy 0.45 J/m² (controlled cleavage).", "Measured on CaF2 (Fm-3m): surface energy 0.45 J/m² (experimental)."], "ground_state": {"method": "r²SCAN", "program": "dft", "energy_above_hull_meV_per_atom": 35, "magnetic_order": "none"}, "notes_on_the_results": {"notes": ["The lowest of the face's empty states lies only 1.22 eV under the vacuum level, and so may reach well outside the face.", "The gap is wider than any in our tests, so the band edges may be off by more than in those.", "The remaining notes are on the crystal's structure and ground state.", "The crystal lies 35 meV per atom above another structure of this formula, a measured one (COD 2300449) in space group Fm-3m."]}, "run_times": {"this_property": ["The learned potential PET-OMat, first guess at the structure, which DFT may not use (12 atoms): 13 s on 4 vCPUs (AMD EPYC).", "The learned potential PET-OMat, screening and relaxations of candidate slabs, 3 runs (at most 128 atoms): from 40 s (1 face) to 5.6 min (13 faces) on 16 vCPUs (AMD EPYC), summing to 7.8 min.", "r²SCAN relaxation in a fixed cell, 6 runs (cell with vacuum): from 6 s (24 atoms, 15 k-points, 6 steps) to 20 s (72 atoms, 9 k-points, 5 steps) on 16 vCPUs (AMD EPYC), summing to 73 s.", "r²SCAN single point, 9 runs: from 5 s (12 atoms, 90 k-points) to 55 s (36 atoms, 24 k-points, cell with vacuum) on 4 vCPUs (AMD EPYC), summing to 2.7 min.", "r²SCAN single point, 3 runs (cell with vacuum): from 13 s (36 atoms, 18 k-points) to 27 s (72 atoms, 12 k-points) on 16 vCPUs (AMD EPYC), summing to 55 s.", "r²SCAN single point with band energies, 3 runs (cell with vacuum): from 25 s (36 atoms, 18 k-points, bands at 28 k-points) to 58 s (72 atoms, 12 k-points, bands at 22 k-points) on 16 vCPUs (AMD EPYC), summing to 2.2 min.", "r²SCAN single point with band energies, 2 runs (12 atoms, bands at 1 k-point): 4 s (32 k-points) and 4 s (54 k-points) on 4 vCPUs (AMD EPYC).", "HSE06 single point (12 atoms, 32 k-points): 5 s on 16 vCPUs (AMD EPYC).", "HSE06 single point, 3 runs (cell with vacuum): from 84 s (24 atoms, 8 k-points) to 9.4 min (48 atoms, 6 k-points) on 16 vCPUs (AMD EPYC), summing to 12 min.", "Together these used 6.8 vCPU-hours.", "These runs were for 3 cuts of its faces together."]}}